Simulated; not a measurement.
{"formula": "Bi4Si3O12", "space_group": "I-43d", "property": "relaxed structure and ground state", "method": {"name": "MS2", "program": "VASP 6.6.1", "in_general": "The crystal is relaxed with density functional theory in VASP, a plane-wave PAW code, using MS2, a meta-GGA functional, with spin. DFT starts from a learned potential's guess (PET-MAD or PET-OMat) where that lies near the starting structure, and from the starting structure too where the guess goes far. A few collinear magnetic orders are tried wherever a moment survives, and the relaxation keeps the starting symmetry unless such an order lowers it. All this is at 0 K, for perfectly ordered crystals, without zero-point energy, spin–orbit coupling, a Hubbard U or long-range dispersion forces. VASP gives the energies, forces and stresses, and our own optimiser moves the atoms and the cell, with the stress corrected for the finite cutoff. In our tests, runs on one structure settled in states up to 0.17 eV per atom apart, and volumes were up to 8% too small.", "caveats": ["Spin–orbit coupling, which is left out, may narrow this gap. In our tests on 266 insulators with bismuth, pooled over methods from PBE and r²SCAN to hybrids and G₀W₀, it took 0.45 eV off the gap in the median, and up to 1.7."]}, "values": {"volume_Å3_per_atom": 14.29, "density_g_per_cm3": 6.8, "formation_energy_eV_per_atom": -2.025, "band_gap_eV": 4.16, "least_direct_gap_eV": 4.23, "magnetic_order": "none"}, "structure": {"cell": {"a": 10.278}, "sites": [["Bi", "16c", 0.0829, 0.0829, 0.0829], ["Si", "12a", 0.375, 0, 0.25], ["O", "48e", 0.0387, 0.1187, 0.689]], "relaxed_in": "MS2", "starting_structure": "a measured one from the Crystallography Open Database", "before_relaxation": {"space_group": "I-43d", "cell": {"a": 10.287}, "sites": [["Bi", "16c", 0.0849, 0.0849, 0.0849], ["Si", "12a", 0.375, 0, 0.25], ["O", "48e", 0.0389, 0.119, 0.691]]}}, "measured": ["Measured at an unlisted temperature: a = 10.287 Å (Zeitschrift für Kristallographie 212, 48, 1997; COD 9011510). The relaxed volume is 0.3% smaller. In the measured cell, the relaxed fractional coordinates put every atom within 0.04 Å of its measured place."], "notes_on_the_results": {"notes": ["Relaxed Bi₄Si₃O₁₂: space group I-43d, 38 atoms in the primitive cell, 14.29 Å³ per atom, 6.80 g/cm³", "Neighbours: Bi has 6 O (3 at 2.19 and 3 at 2.58 Å). Si has 4 O at 1.63 Å [SiO₄ tetrahedron, angles 107 to 114°]. O has 1 Si at 1.63 Å and 2 Bi at 2.19 and 2.58 Å. The shortest Bi–Si distance is 3.55 Å and Bi–Bi 3.83 Å.", "Formation energy: −2.025 eV per atom, from rhombohedral Bi (space group R-3m), Si (space group Fd-3m) and O₂ molecules.", "Magnetism: no moments survive from a start with parallel spins.", "Band gap (MS2): 4.16 eV, indirect, from H to a point near k = (0.53, 0, 0). At their nearest, the two edges' k-points lie 0.29 Å⁻¹ apart. The least direct gap is 4.23 eV, at a point near k = (0.8, 0, 0). Spin–orbit coupling, which is left out, may narrow this gap. In our tests on 266 insulators with bismuth, pooled over methods from PBE and r²SCAN to hybrids and G₀W₀, it took 0.45 eV off the gap in the median, and up to 1.7. Here k is in the reciprocal axes of the conventional cell."]}, "run_times": {"this_calculation": ["The learned potential PET-MAD, first guess at the structure, which DFT may not use (38 atoms): 10 s on 4 vCPUs (AMD EPYC).", "VASP, MS2 single point, 2 runs (38 atoms): 19 min (32 k-points) and 23 min (2×2×2 k-mesh, spin-polarised, light settings) on 4 vCPUs (AMD EPYC).", "The learned potential PET-OMat, finite-difference Hessian to precondition DFT's relaxation (38 atoms): 7 s on 4 vCPUs (AMD EPYC).", "VASP, MS2 relaxation (38 atoms, 2×2×2 k-mesh, 3 steps): 5.6 min on 16 vCPUs (AMD EPYC).", "VASP, MS2 single point with band energies (38 atoms, 3×3×3 k-mesh, bands at 65 k-points): 27 min on 16 vCPUs (AMD EPYC).", "Together these used 12 vCPU-hours."]}}